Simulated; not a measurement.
{"formula": "C8H6BrIN2O3", "space_group": "P-1", "property": "refractive index and optical absorption", "method": {"name": "r²SCAN+rVV10 by independent particles, moved to HSE06's gap, without excitons, local fields, phonons or spin–orbit coupling", "program": "dft", "known_error": "In our tests on three crystals of molecules or rare-gas atoms the refractive index was 6 to 9% too high, partly because their relaxed cells are denser than the measured ones."}, "notes": ["Local fields, which are strong in a molecule or a molecular ion, would lower the index most along its bonds, and can halve the birefringence, though they hardly changed a carbonate's. If p, d or f levels of I form a band edge, spin–orbit coupling mixes them, which can brighten a weak or forbidden transition, though not one that parity forbids, and can shrink the spread between polarisations.", "The onsets rest on HSE06's gap, which is too narrow in such crystals, and leave out excitons, which lower a real edge and so take back much of that error, or reverse it. In our two tests, that gap lay 0.3 and 0.4 eV above the measured edge of absorption.", "Coordinates of k are in the reciprocal axes of the conventional cell.", "The remaining notes are on the crystal's structure and ground state.", "In a crystal of molecules, the gap in r²SCAN+rVV10 was typically 35 to 45% narrower than by G₀W₀ in our tests."], "structure": {"cell": {"a": 4.756, "b": 7.396, "c": 15.383, "alpha": 96.68, "beta": 94.94, "gamma": 105.41}, "sites": [["C", "2i", 0.0368, 0.1148, 0.2154], ["C", "2i", 0.0481, 0.6461, 0.643], ["C", "2i", 0.069, 0.7519, 0.9574], ["C", "2i", 0.1063, 0.2233, 0.373], ["C", "2i", 0.1144, 0.7536, 0.8006], ["C", "2i", 0.147, 0.1035, 0.3006], ["C", "2i", 0.155, 0.633, 0.7284], ["C", "2i", 0.2298, 0.7384, 0.0436], ["H", "2i", 0.0658, 0.0169, 0.1614], ["H", "2i", 0.0747, 0.5484, 0.5882], ["H", "2i", 0.0715, 0.6923, 0.0892], ["H", "2i", 0.3722, 0.879, 0.0715], ["H", "2i", 0.4264, 0.7235, 0.8976], ["H", "2i", 0.3702, 0.6441, 0.0361], ["O", "2i", 0.1808, 0.2293, 0.0486], ["O", "2i", 0.3132, 0.8944, 0.3777], ["O", "2i", 0.4058, 0.9073, 0.2427], ["N", "2i", 0.2223, 0.7427, 0.8867], ["N", "2i", 0.3009, 0.9597, 0.3087], ["I", "2i", 0.3532, 0.4169, 0.7458], ["Br", "2i", 0.2751, 0.2353, 0.4893]], "relaxed_in": "r²SCAN+rVV10", "starting_structure": "a measured one from the Crystallography Open Database"}, "values": {"refractive_index_at_long_wavelengths": 1.9, "electronic_permittivity": 3.63, "refractive_index_at_589_nm": 2.01, "refractive_index_at_589_nm_by_polarisation": {"at 47° from a": 1.63, "at 19° from c": 2.08, "at 34° from b": 2.27}, "birefringence_at_long_wavelengths": 0.499, "birefringence_at_589_nm": 0.639, "abbe_number": 8.3, "onset_of_direct_absorption_at_1_per_μm_eV": 2.91, "onset_above_band_gap_eV": 0.09, "onset_of_direct_absorption_at_10_per_μm_eV": 2.99, "direct_absorption_at_589_nm_per_μm": 0, "efficiency_of_an_ideal_solar_cell_0.5_μm_thick_by_direct_absorption_percent": 5.7}, "ground_state": {"method": "r²SCAN+rVV10", "program": "dft", "energy_above_hull_meV_per_atom": 420, "magnetic_order": "none"}, "notes_on_the_results": {"notes": ["Every transition is moved up by 0.79 eV, which makes the least direct gap 2.82 eV, as in HSE06. That is also its band gap.", "The transition across r²SCAN+rVV10's least direct gap, at the zone-boundary point k = (0.5, −0.5, 0), is forbidden or nearly so: its Kane energy 2|p|²/m is under 0.01 eV. The first transition at that point whose mean Kane energy is 1 eV or more lies 1.88 eV higher.", "Some polarisation reaches 1 per μm at 2.89 eV, and at 3.12 eV all of them do, a spread of 0.23 eV. The first polarisation lies at 30° from b and the last at 41° from a, 88° apart.", "Up to 10 eV, the mean ε₂, smoothed by 0.1 eV, has 5 peaks, of which the lowest in energy and the most prominent are 2.5 at 3.4 eV, 3.1 at 4.8 eV, 3.1 at 5.5 eV and 2.7 at 6.9 eV.", "Sunlight (AM1.5G) offers 2.9 mA/cm² above the band gap of 2.82 eV, of which a film 500 nm thick on a mirror, with no reflection at its front, absorbs 2.5. With only the radiative loss of a perfect absorber with that gap, a film's efficiency would be 5.7%.", "The remaining notes are on the crystal's structure and ground state.", "Its volume ends 6% smaller than in the measured structure from which it began. The calculation leaves out thermal and zero-point expansion."]}, "run_times": {"this_property": ["HSE06 single point with band energies (42 atoms, 24 k-points, bands at 4 k-points): 77 s on 32 vCPUs (Intel Xeon).", "r²SCAN+rVV10 single point with independent-particle optics (42 atoms, 36 k-points, 205 bands, k·p interpolation between the k-points): 36 s on 16 vCPUs (AMD EPYC).", "r²SCAN+rVV10 single point with independent-particle optics (42 atoms, 36 k-points, 1 k-point for the optics, 58 empty bands): 25 s on 16 vCPUs (AMD EPYC).", "Together these used 57 vCPU-minutes."]}}